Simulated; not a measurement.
{"formula": "Mn2PtZn", "space_group": "F-43m", "property": "orbital make-up of the electronic states", "method": {"name": "r²SCAN, with Löwdin's projections of the states", "program": "our DFT code", "known_error": "In our tests on 61 crystals, our DFT code and VASP agreed within 0.05 eV on a centre and 1 point on a share nine times in ten, but another choice of orbitals often changes a share by 10 to 60% of itself, and typically moves a centre by 0.1 eV, or by 0.3 for an early metal's d and 0.7 for a metal's p."}, "notes": ["Our DFT code projects the states on free atoms' orbitals, made orthogonal by Löwdin's method, and our own script averages over energy, so counts and shares are approximate.", "A shell's centre is the mean energy of the middle 80% of its filled states, over all its element's atoms, and its marks are the means around their 10% and 90% points. Its count includes its share of the bonds, so a formally empty shell has one too.", "In our tests against measurement (in arXiv:1505.05245 and arXiv:2007.11150), r²SCAN put the d states of Zn and Cd 1.6 to 3.2 eV too high.", "Energies are from the Fermi level, and states are counted down to −12 eV, or −17 for Zn 3d. A shell may have gaps between its marks, so its centre is a mean and needn't be a level. Weight in a distant band can pull a mark far out, and the centre too.", "Densities of states are of both spins, and are converged to about 5%, except beside narrow peaks and in dips. Those at the Fermi level are averaged over about 0.1 eV, so beside a steep edge they take in its tail.", "The rest of the states lies in shells that aren't named, such as most elements' outer s, or in no orbital, as between the atoms. Most metals' empty p shells aren't projected on, so their neighbours' counts and shares take in part of that weight.", "These states are calculated without spin–orbit coupling, which would split Pt 5d.", "The remaining notes are on the crystal's structure and ground state.", "r²SCAN can give a metal moments that are too large, or that the real one lacks, and can choose the wrong order.", "r²SCAN's large moments on Mn made several metals' volumes over 5% too large in our tests."], "structure": {"cell": {"a": 6.132}, "sites": [["Mn", "4a", 0, 0, 0], ["Mn", "4c", 0.25, 0.25, 0.25], ["Pt", "4b", 0.5, 0.5, 0.5], ["Zn", "4d", 0.75, 0.75, 0.75]], "relaxed_in": "r²SCAN", "starting_structure": "a calculated one from the Alexandria database"}, "values": {"filled_shells": {"Mn 3d": {"electrons_per_atom": 5.6, "centre_eV": -3.41, "lower_mark_eV": -5.0, "upper_mark_eV": -1.5}, "Pt 5d": {"electrons_per_atom": 9.2, "centre_eV": -3.74, "lower_mark_eV": -5.7, "upper_mark_eV": -2.0}, "Zn 3d": {"electrons_per_atom": 10.0, "centre_eV": -7.51, "lower_mark_eV": -7.7, "upper_mark_eV": -6.8}}, "states_at_the_fermi_level_per_eV_per_atom": 0.57, "mean_states_per_eV_per_atom_in_ranges_from_the_fermi_level": {"−1.5 to 0 eV": 0.45, "−0.3 to 0 eV": 0.56, "0 to 0.3 eV": 0.54, "0 to 1.5 eV": 0.58}, "shares_at_the_fermi_level_percent": {"Mn 3d": 53, "Pt 5d": 10, "the rest": 37}, "states_at_the_fermi_level_per_eV_per_atom_of_its_element": {"Mn 3d": 0.61, "Pt 5d": 0.23, "Zn 3d": 0.01}}, "ground_state": {"method": "r²SCAN", "program": "our DFT code", "energy_above_hull_meV_per_atom": 44, "magnetic_order": "ferrimagnetic"}, "notes_on_the_results": {"notes": ["Within 1.5 eV of the Fermi level the density of states, per eV and atom and averaged over about 0.1 eV, is highest (1.47) at the upper end of that range. Within 1.5 eV of the Fermi level it is lowest (0.28) at the lower end of that range."]}, "run_times": {"this_property": ["Our DFT code, r²SCAN single point with density of states (4 atoms, 10×10×10 k-mesh, 19×19×19 k-mesh for the density of states, spin-polarised): 52 s on 4 vCPUs (AMD EPYC)."]}}